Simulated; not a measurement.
{"formula": "RuO(SO4)", "space_group": "C2/c", "property": "lattice thermal conductivity", "of": {"temperature_K": 300}, "method": {"name": "the phonons' Boltzmann equation by relaxation times, with three-phonon and isotope scattering but none by spins, and wave-like tunnelling between branches, on forces from r²SCAN", "program": "The DFT code and phono3py 4.13, with our own scripts for the force constants", "known_error": "In our tests near 300 K, some in PBEsol, crystals that were too anharmonic for this method or had imaginary modes came out at 0.3 to 4 times the measured value."}, "notes": ["The crystal is taken as perfectly ordered, and any mixing of its elements on one kind of site, as in a solid solution, would usually lower the conductivity, and greatly if their masses differ widely.", "The forces are those of the antiferromagnetic state that was calculated, at 0 K. Heat that the spins carry is left out, and so is their scattering of phonons. That scattering would lower the lattice's part, above all where the spins are disordered. In our test at 300 K, MnF₂, MnO and MnTe, and NiO and Fe₂O₃ with a U, came out at 0.7 to 1.4 times their measured conductivities, but Cr₂O₃ at 3.4 times.", "An element's sites are numbered in the order in which the structure lists them.", "Wavevectors q are in the reciprocal axes of the conventional cell.", "The remaining notes are on the crystal's structure and ground state.", "r²SCAN can choose the wrong magnetic order, or give one to a crystal that really has none."], "caution": "Some of these results are doubtful; see the notes after them.", "values": {"conductivity_W_per_m_K": null}, "structure": {"cell": {"a": 7.299, "b": 7.083, "c": 7.156, "beta": 119.5}, "sites": [["Ru", "4a", 0, 0, 0], ["S", "4e", 0, 0.3949, 0.25], ["O", "4e", 0, 0.9433, 0.25], ["O", "8f", 0.0139, 0.2803, 0.4292], ["O", "8f", 0.1807, 0.4734, 0.8326]], "relaxed_in": "r²SCAN", "starting_structure": "a calculated one from the Alexandria database"}, "ground_state": {"method": "r²SCAN", "program": "dft", "energy_above_hull_meV_per_atom": 9, "magnetic_order": "antiferromagnetic"}, "notes_on_the_results": {"notes": ["The conductivity isn't settled, since the fitted force constants give imaginary phonons, among them one of 20i cm⁻¹ at q = (1/2, 1/2, 0) (in the Brillouin zone of C2/c), with 100% of its kinetic energy on O (57% on O2 and 34% on O3), so the crystal may be unstable at 0 K in this method, though the error from the fit or the k-points can be as large in a soft mode.", "With the imaginary modes simply left out, phono3py gives 3.2 W/(m K) at 300 K, as a mean over directions, with principal values from 1.5 to 4.6. That is by relaxation times and tunnelling, and without four-phonon scattering. It may be far off, and counts as no value. In our test in DFT, five real crystals with modes of up to 110i cm⁻¹ came out at 0.3 to 1.9 times their measured conductivities.", "In its harmonic spectrum, by frozen waves, a mode at Γ or on the zone's boundary is too soft, beside the calculation's noise, to be sure of its frequency or that it's real.", "The remaining notes are on the crystal's structure and ground state.", "The crystal lies 9 meV per atom above another structure of this formula, one from our own calculations in space group C2/c too but with its atoms arranged differently.", "Without a U, the gap in r²SCAN of a compound with moments on an open d shell can be several times too narrow.", "The ground state leaves out spin–orbit coupling, which is strong on Ru, and can change or remove the moments, and with them the order and any gap."]}, "run_times": {"this_property": ["Drawing of randomly displaced supercells: 4 s on 4 vCPUs (AMD EPYC).", "r²SCAN single point, 54 runs (spin-polarised): from 24 s (84 atoms, 2×2×2 k-mesh) to 2.4 min (140 atoms, 16 k-points) on 16 vCPUs (AMD EPYC), summing to 53 min.", "PBEsol+U single point, 2 runs (28 atoms, 32 k-points, spin-polarised): 18 to 20 s each on 4 vCPUs (AMD EPYC).", "PBEsol+U single point (28 atoms, 120 k-points, spin-polarised): 12 s on 16 vCPUs (AMD EPYC).", "PBEsol+U search for the lowest filling of the orbitals (28 atoms, 8 k-points, spin-polarised, light settings): 27 s on 4 vCPUs (AMD EPYC).", "PBEsol+U relaxation (28 atoms, 32 k-points, spin-polarised, 8 steps): 18 s on 16 vCPUs (AMD EPYC).", "PBEsol+U single point with band energies, 2 runs (28 atoms, 120 k-points, spin-polarised): 17 s (bands at 26 k-points) and 28 s (bands at 85 k-points) on 16 vCPUs (AMD EPYC).", "PBEsol+U DFPT permittivity and Born charges with their ground state (28 atoms, 72 k-points, 7×7×7 k-mesh for the density and further k-points of its own for the field's response, spin-polarised): 3.8 min on 32 vCPUs (AMD EPYC).", "phono3py, harmonic phonons, after a fit of force constants to given forces (14 atoms, 490 q-points): 68 s on 16 vCPUs (AMD EPYC).", "phono3py, phonon Boltzmann transport by relaxation times with three-phonon scattering, after a fit of force constants to given forces (14 atoms, 490 q-points): 3.2 min on 16 vCPUs (AMD EPYC).", "Together these used 18 vCPU-hours."]}}